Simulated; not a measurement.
{"formula": "Mg4ZrNb3N8", "space_group": "R-3m", "property": "Bader charges", "method": {"name": "r²SCAN, with Bader's analysis of the density", "program": "our DFT code", "known_error": "In our tests on over 100 crystals, our DFT code's and VASP's mean charges of an element differed by 0.01 e in the median, and by about 0.3 e at most, in perchlorates, where our DFT code's match a calculation with all the electrons."}, "notes": ["A Bader charge is not an oxidation state: in a salt it's usually smaller, and in an alloy it also counts how the atoms share the space.", "Our own script averages the atoms' charges, and gives any maximum of the density on a bond between two like atoms of a non-metal or metalloid to those atoms.", "Electrons between the atoms, as in an electride, count as an atom's unless the density has a maximum there."], "values": {"mean_charges_e": {"Mg": 1.73, "Zr": 2.22, "Nb": 2.14, "N": -1.95}, "mean_basin_volumes_Å3": {"Mg": 4.7, "Zr": 10.2, "Nb": 10.4, "N": 13.8}}, "structure": {"cell": {"a": 6.187, "c": 15.45}, "sites": [["Mg", "3a", 0, 0, 0], ["Mg", "9e", 0.5, 0, 0], ["Zr", "3b", 0, 0, 0.5], ["Nb", "9d", 0.5, 0, 0.5], ["N", "6c", 0, 0, 0.2481], ["N", "18h", 0.1638, 0.8362, 0.0858]], "relaxed_in": "r²SCAN", "starting_structure": "a calculated one from the Alexandria database"}, "ground_state": {"method": "r²SCAN", "program": "our DFT code", "energy_above_hull_meV_per_atom": 84, "magnetic_order": "none"}, "run_times": {"this_property": ["Our DFT code, r²SCAN single point with Bader charges (16 atoms, 11×11×11 k-mesh): 12 s on 16 vCPUs (AMD EPYC)."]}}